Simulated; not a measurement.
{"formula": "TlVI4", "space_group": "P-1", "property": "Bader charges", "method": {"name": "r²SCAN+U+rVV10 (U = 1 eV on V), with Bader's analysis of the density", "program": "our DFT code", "known_error": "In our tests on over 100 crystals, our DFT code's and VASP's mean charges of an element differed by 0.01 e in the median, and by about 0.3 e at most, in perchlorates, where our DFT code's match a calculation with all the electrons."}, "notes": ["A Bader charge is not an oxidation state: in a salt it's usually smaller, and in an alloy it also counts how the atoms share the space.", "Our own script averages the atoms' charges, and gives any maximum of the density on a bond between two like atoms of a non-metal or metalloid to those atoms.", "The values leave out spin–orbit coupling.", "The remaining notes are on the crystal's structure and ground state.", "In our tests on five chlorides and bromides, the gap in r²SCAN with a U was up to 1.5 eV too narrow.", "With spin–orbit coupling a gap in r²SCAN+U+rVV10 is usually too narrow, so it needn't be nearer the real one than the gap without.", "r²SCAN+U+rVV10 can choose the wrong magnetic order, or give one to a crystal that really has none.", "With a U, an order of the d orbitals can distort a crystal far more than it really does."], "caution": "The crystal's structure or ground state is in some doubt; see the notes after the results.", "values": {"mean_charges_e": {"Tl": 0.59, "V": 1.41, "I": -0.5}, "mean_basin_volumes_Å3": {"Tl": 33.1, "V": 11.9, "I": 43.8}}, "structure": {"cell": {"a": 4.113, "b": 6.985, "c": 8.461, "alpha": 106.01, "beta": 90.31, "gamma": 106.49}, "sites": [["Tl", "1a", 0, 0, 0], ["V", "1f", 0.5, 0, 0.5], ["I", "2i", 0.1202, 0.2365, 0.4141], ["I", "2i", 0.3603, 0.7235, 0.1871]], "relaxed_in": "r²SCAN+U+rVV10 (U = 1 eV on V)", "starting_structure": "a calculated one from the Alexandria database"}, "ground_state": {"method": "r²SCAN+U+rVV10", "program": "our DFT code", "energy_above_hull_meV_per_atom": 51, "magnetic_order": "ferromagnetic", "kind_of_order_is_decided_in_this_method": false}, "notes_on_the_results": {"notes": ["The remaining notes are on the crystal's structure and ground state.", "The crystal's relaxation began in space group C2/m with 6 atoms in the primitive cell, and didn't keep that symmetry.", "The magnetic order is undecided, since the lowest states are too close to rank with confidence."]}, "run_times": {"this_property": ["Our DFT code, r²SCAN+U+rVV10 single point with Bader charges (6 atoms, 192 k-points, spin-polarised): 79 s on 16 vCPUs (Intel Xeon)."]}}